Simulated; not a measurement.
{"formula": "GdTa7O19", "space_group": "P-6c2", "property": "electronic permittivity and Born charges", "method": {"name": "HSE06 perturbation theory, with the ions held, on the structure from r²SCAN, in its magnetic order", "program": "dft", "known_error": "In our tests of HSE06 on 15 magnetic insulators, beside four in which it gave no value or didn't finish, the electronic permittivity was typically 6% from the measured one, and no crystal's mean error was much over 10%, except in two compounds of Eu, whose values were 20 and 51% too high."}, "notes": ["The indices and the reflectance, at normal incidence, hold well below the gap and above the vibrations, and the polarisability is by Clausius and Mossotti's relation. A single permittivity is a mean over directions, and the single index and the reflectance follow from the mean electronic permittivity. The principal indices are listed lowest first, and the birefringence is their spread.", "Tensors have x along a and y in the plane of a and b, and a Born tensor is that of the atom at its site's listed position, with a row for each direction of the field. An element's sites are numbered in the structure's order.", "The structure's stability wasn't tested in HSE06.", "The values leave out spin–orbit coupling.", "The remaining notes are on the crystal's structure and ground state.", "In a wide-gap oxide of Ti, V, Nb, Ta, Mo or W, the gap in r²SCAN is typically 0 to 15% below the measured edge of absorption, by our tests.", "With spin–orbit coupling a gap in r²SCAN is usually too narrow, so it needn't be nearer the real one than the gap without.", "r²SCAN can choose the wrong magnetic order, or give one to a crystal that really has none."], "caution": "The crystal's structure or ground state is in some doubt; see the notes after the results.", "values": {"electronic_permittivity": 4.68, "refractive_index": 2.16, "principal_refractive_indices": [2.145, 2.145, 2.203], "birefringence": 0.058, "reflectance_below_the_gap": 0.135, "electronic_polarisability_Å3_per_formula_unit": 43.9, "electronic_permittivity_tensor": [[4.6, 0, 0], [0, 4.6, 0], [0, 0, 4.85]], "born_charges_e": [{"site": "Gd", "mean": 4.17, "tensor": [[3.93, 0, 0], [0, 3.93, 0], [0, 0, 4.65]]}, {"site": "Ta1", "mean": 7.15, "tensor": [[6.22, 0, 0], [0, 6.22, 0], [0, 0, 9.01]]}, {"site": "Ta2", "mean": 7.15, "tensor": [[6.66, 0.2, -0.52], [0.21, 7.39, -0.29], [0.1, -0.44, 7.39]]}, {"site": "O1", "mean": -2.8, "tensor": [[-3.26, 0.13, 0], [-0.13, -3.26, 0], [0, 0, -1.87]]}, {"site": "O2", "mean": -2.77, "tensor": [[-3.51, -0.28, 0], [0.28, -3.51, 0], [0, 0, -1.3]]}, {"site": "O3", "mean": -2.83, "tensor": [[-1.12, -0.07, 0], [0, -1.28, 0], [0, 0, -6.08]]}, {"site": "O4", "mean": -2.94, "tensor": [[-1.28, -0.3, 0.85], [-0.26, -3.04, 0.83], [0.88, 1.12, -4.5]]}, {"site": "O5", "mean": -2.82, "tensor": [[-4.32, 1.3, -0.1], [1.43, -3.08, -0.03], [0.05, -0.11, -1.07]]}]}, "structure": {"cell": {"a": 6.219, "c": 19.933}, "sites": [["Gd", "2a", 0, 0, 0], ["Ta", "2c", "1/3", "2/3", 0], ["Ta", "12l", 0.0268, 0.3338, 0.1559], ["O", "4g", 0, 0, 0.1315], ["O", "4h", "1/3", "2/3", 0.1669], ["O", "6k", 0.044, 0.2899, 0.25], ["O", "12l", 0.0969, 0.3809, 0.0563], ["O", "12l", 0.4205, 0.0871, 0.6534]], "relaxed_in": "r²SCAN", "starting_structure": "a calculated one from the Materials Project"}, "ground_state": {"method": "r²SCAN", "program": "dft", "energy_above_hull_meV_per_atom": 0, "magnetic_order": "ferromagnetic", "kind_of_order_is_decided_in_this_method": false}, "notes_on_the_results": {"notes": ["The remaining notes are on the crystal's structure and ground state.", "The magnetic order is undecided, since the lowest states are too close to rank with confidence.", "The ground state's band edges weren't searched for again with spin–orbit coupling, so its gap with that may be too wide."]}, "run_times": {"this_property": ["HSE06 single point (54 atoms, 9 k-points, spin-polarised): 2.2 min on 16 vCPUs (AMD EPYC).", "HSE06 DFPT permittivity and Born charges with their ground state (54 atoms, 9 k-points, spin-polarised): 19 min on 32 vCPUs (AMD EPYC).", "Together these used 11 vCPU-hours."]}}